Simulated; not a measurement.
{"formula": "CaErInCl6", "space_group": "P-31c", "property": "refractive index and optical absorption", "method": {"name": "r²SCAN+rVV10 by independent particles, moved to HSE06's gap, without excitons, local fields, phonons or spin–orbit coupling", "program": "our DFT code", "known_error": "We have no test with 4f electrons held in the core, and in our tests on 54 other crystals with direct gaps over 1.2 eV, it missed the refractive index measured below the gap by 3% on average."}, "notes": ["The 4f electrons of Er are held in the core, so every transition from or to them is missing, and the real crystal can absorb light below these onsets.", "Spin–orbit coupling, which is left out, may lower the onsets.", "The onsets rest on HSE06's gap, which is too narrow in such halides, and leave out excitons, which lower a real edge and so take back part of that error. In our tests on five, that gap lay from 1.5 eV under the measured edge of absorption to 0.3 above it.", "The remaining notes are on the crystal's structure and ground state.", "Er is calculated as trivalent, with its 4f electrons held in the core, so their moment and levels are left out. Its PAW file is pslibrary's, regenerated with an added f projector that was set by agreement with VASP.", "The gap in r²SCAN+rVV10 is usually too narrow, but the 4f levels that are left out, above all Pr's and Tb's, can really lie inside a wide gap, and make the real one narrower still."], "values": {"refractive_index_at_long_wavelengths": 1.79, "electronic_permittivity": 3.21, "refractive_index_at_589_nm": 1.84, "refractive_index_at_589_nm_by_polarisation": {"across c": 1.84, "along c": 1.83}, "birefringence_at_long_wavelengths": 0.007, "birefringence_at_589_nm": 0.005, "abbe_number": 24, "onset_of_direct_absorption_at_1_per_μm_eV": 4.74, "onset_above_band_gap_eV": 0.2, "onset_of_direct_absorption_at_10_per_μm_eV": 4.84, "direct_absorption_at_589_nm_per_μm": 0, "efficiency_of_an_ideal_solar_cell_0.5_μm_thick_by_direct_absorption_percent": 0.0}, "structure": {"cell": {"a": 7.004, "c": 12.928}, "sites": [["Ca", "2c", "1/3", "2/3", 0.25], ["Er", "2d", "2/3", "1/3", 0.25], ["In", "2b", 0, 0, 0], ["Cl", "12i", 0.0124, 0.3805, 0.6338]], "relaxed_in": "r²SCAN+rVV10", "starting_structure": "a calculated one from the Alexandria database"}, "ground_state": {"method": "r²SCAN+rVV10", "program": "our DFT code", "energy_above_hull_meV_per_atom": 29, "magnetic_order_without_4f_moments": "none"}, "notes_on_the_results": {"notes": ["Every transition is moved up by 0.62 eV, which makes the least direct gap 4.69 eV, as in HSE06. The band gap in HSE06 is 4.53 eV, and without phonons nothing is absorbed between the two.", "The transition across r²SCAN+rVV10's least direct gap, at Γ, is weak: its Kane energy 2|p|²/m is 0.91 eV, as a mean over polarisations (0.00 across c and 2.7 along c). The first transition at that point whose mean Kane energy is 1 eV or more lies 0.04 eV higher.", "The polarisations' onsets lie close together: their spread, from where one reaches 1 per μm to where all do, is 0.04 eV.", "Up to 12 eV, the mean ε₂, smoothed by 0.1 eV, has peaks of 4.0 at 5.1 eV, 2.0 at 5.8 eV, 4.4 at 7.3 eV and 3.5 at 10.3 eV."]}, "run_times": {"this_property": ["Our DFT code, HSE06 single point with band energies (18 atoms, 12 k-points, bands at 4 k-points): 76 s on 16 vCPUs (AMD EPYC).", "Our DFT code, r²SCAN+rVV10 single point with independent-particle optics (18 atoms, 48 k-points, 192 bands, k·p interpolation between the k-points): 83 s on 4 vCPUs (Intel Xeon).", "Our DFT code, r²SCAN+rVV10 single point with independent-particle optics (18 atoms, 48 k-points, 1 k-point for the optics, 66 empty bands): 38 s on 4 vCPUs (Intel Xeon).", "Together these used 28 vCPU-minutes."]}}